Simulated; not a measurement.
{"formula": "C30H34O8", "space_group": "P-1", "property": "Bader charges", "method": {"name": "r²SCAN+rVV10, with Bader's analysis of the density", "program": "our DFT code", "known_error": "In our tests on over 100 crystals, our DFT code's and VASP's mean charges of an element differed by 0.01 e in the median, and by about 0.3 e at most, in perchlorates, where our DFT code's match a calculation with all the electrons."}, "notes": ["Sites are numbered by element in the order of the structure's list, and are given only where an element's atoms differ by 0.05 e or more.", "A Bader charge is not an oxidation state: in a salt it's usually smaller, and in an alloy it also counts how the atoms share the space.", "Our own script averages the atoms' charges, and gives any maximum of the density on a bond between two like atoms of a non-metal or metalloid to those atoms."], "caution": "The crystal's structure or ground state is in some doubt; see the notes after the results.", "structure": {"cell": {"a": 7.756, "b": 8.935, "c": 9.52, "alpha": 100.38, "beta": 107.19, "gamma": 94.4}, "sites": [["C", "2i", 0.0132, 0.0096, 0.1507], ["C", "2i", 0.0625, 0.8742, 0.9214], ["C", "2i", 0.0732, 0.8887, 0.0732], ["C", "2i", 0.0953, 0.9045, 0.3681], ["C", "2i", 0.1196, 0.7461, 0.8379], ["C", "2i", 0.18, 0.6226, 0.8928], ["C", "2i", 0.2241, 0.553, 0.4492], ["C", "2i", 0.2417, 0.4896, 0.822], ["C", "2i", 0.2542, 0.4626, 0.6739], ["C", "2i", 0.3013, 0.3765, 0.9062], ["C", "2i", 0.3161, 0.3323, 0.6134], ["C", "2i", 0.3573, 0.2963, 0.1384], ["C", "2i", 0.3659, 0.2458, 0.8476], ["C", "2i", 0.372, 0.225, 0.701], ["C", "2i", 0.4621, 0.9772, 0.7064], ["H", "2i", 0.0066, 0.7961, 0.3101], ["H", "2i", 0.0946, 0.9328, 0.4838], ["H", "2i", 0.1094, 0.7522, 0.7237], ["H", "2i", 0.13, 0.8012, 0.1303], ["H", "2i", 0.1378, 0.4502, 0.3737], ["H", "2i", 0.1846, 0.6191, 1.0071], ["H", "2i", 0.1801, 0.6533, 0.4072], ["H", "2i", 0.2351, 0.8948, 0.3681], ["H", "2i", 0.2771, 0.1831, 0.0891], ["H", "2i", 0.3388, 0.34, 0.2465], ["H", "2i", 0.318, 0.3086, 0.4986], ["H", "2i", 0.3665, 0.5481, 0.4551], ["H", "2i", 0.3387, 0.9336, 0.7279], ["H", "2i", 0.4103, 0.1628, 0.915], ["H", "2i", 0.4254, -0.0111, 0.1879], ["H", "2i", 0.5015, 0.2897, 0.1535], ["H", "2i", 0.4985, 0.8892, 0.6293], ["O", "2i", 0.0274, 0.0257, 0.2993], ["O", "2i", 0.2043, 0.5727, 0.5951], ["O", "2i", 0.2925, 0.4035, 0.0481], ["O", "2i", 0.4315, 0.1023, 0.6324]], "relaxed_in": "r²SCAN+rVV10", "starting_structure": "a measured one from the Crystallography Open Database"}, "values": {"mean_charges_e": {"C": 0.25, "H": 0.05, "O": -1.16}, "charges_of_unlike_sites_e": {"C1": 0.49, "C2": 0.01, "C3": -0.04, "C4": 0.45, "C5": -0.05, "C6": -0.05, "C7": 0.45, "C8": 0.02, "C9": 0.52, "C10": 0.54, "C11": 0.0, "C12": 0.46, "C13": 0.0, "C14": 0.52, "C15": 0.44, "H1": 0.04, "H2": 0.06, "H3": 0.08, "H4": 0.05, "H5": 0.06, "H6": 0.06, "H7": 0.05, "H8": 0.04, "H9": 0.05, "H10": 0.03, "H11": 0.06, "H12": 0.02, "H13": 0.05, "H14": 0.06, "H15": 0.04, "H16": 0.05, "H17": 0.06}, "mean_basin_volumes_Å3": {"C": 9.4, "H": 6.1, "O": 13.9}}, "ground_state": {"method": "r²SCAN+rVV10", "program": "our DFT code", "energy_above_hull_meV_per_atom": 232, "magnetic_order": "none"}, "notes_on_the_results": {"notes": ["The remaining notes are on the crystal's structure and ground state.", "Its volume ends 9% smaller than in the measured structure from which it began. The calculation leaves out thermal and zero-point expansion.", "In our tests on crystals of molecules, so narrow a gap in r²SCAN+rVV10 was typically 25 to 40% narrower than HSE06's, which may itself be too narrow."]}, "run_times": {"this_property": ["Our DFT code, r²SCAN+rVV10 single point with Bader charges (72 atoms, 75 k-points): 72 s on 16 vCPUs (Intel Xeon)."]}}